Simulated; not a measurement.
{"formula": "LaYNiCu", "space_group": "F-43m", "property": "relaxed structure and formation energy", "method": {"name": "r²SCAN", "program": "dft", "known_error": "On alloys and other crystals with few anions or none in our tests, it missed measured formation enthalpies by 0.05 eV per atom and volumes by 1.5% on average. Its competing phases and elements may have used any of our builds. Put on one zero, their energies agreed within 0.13 meV per atom in nine of ten, but about one magnetic run in fifty ended in another state."}, "notes": ["A learned potential took the relaxation's first steps, and DFT finished it. No distortion of lower symmetry was looked for, except any that an order of spins or orbitals brings, so the crystal may be unstable against one.", "The hull is built from a list of measured and predicted phases of these elements, in the same method. Most of those were relaxed by a learned potential and then loosely by DFT, which in a few left the potential's cell as it was.", "In our tests the cohesive energies of 22 transition metals missed by 0.4 eV per atom on average, and a compound carries its elements' errors in proportion.", "The states at the Fermi level are averaged over about 0.1 eV.", "Our list of phases has no other structure of this formula, so none was compared."], "values": {"formation_energy_eV_per_atom": -0.177, "energy_above_hull_meV_per_atom": 92, "cohesive_energy_eV_per_atom": 4.33, "band_gap_eV": 0.0, "states_at_fermi_level_per_eV_per_atom": 0.77, "unenhanced_sommerfeld_coefficient_mJ_per_K2_per_mol_of_atoms": 1.81, "density_g_per_cm3": 6.73, "volume_Å3_per_atom": 21.58, "magnetic_order": "none", "dimensions_of_bonding": 3, "is_polar": false, "nearest_neighbours_Å": {"La–Cu": 3.04, "La–Ni": 3.04, "Y–Ni": 3.04}, "neighbours": {"La": "4 Ni at 3.04 Å, 4 Cu at 3.04 Å and 6 Y at 3.51 Å", "Y": "4 Ni at 3.04 Å, 4 Cu at 3.04 Å and 6 La at 3.51 Å", "Ni": "4 Y at 3.04 Å and 4 La at 3.04 Å", "Cu": "4 La at 3.04 Å and 4 Y at 3.04 Å"}, "shortest_distances_of_other_pairs_Å": {"Ni–Cu": 3.51}, "lowest_mixture_of_other_formulas": [{"formula": "YNi", "space_group": "Pnma", "share_of_atoms": 0.318, "formation_energy_eV_per_atom": -0.374, "structure_is_from": "the Materials Project"}, {"formula": "LaCu2", "space_group": "P6/mmm", "share_of_atoms": 0.273, "formation_energy_eV_per_atom": -0.195, "structure_is_from": "the Materials Project"}, {"formula": "La7Ni3", "space_group": "P6_3mc", "share_of_atoms": 0.227, "formation_energy_eV_per_atom": -0.2, "structure_is_from": "the Materials Project"}, {"formula": "Y4NiCu3", "space_group": "Pm", "share_of_atoms": 0.182, "formation_energy_eV_per_atom": -0.282, "structure_is_by_analogy": true}], "energy_above_that_mixture_meV_per_atom": 92}, "structure": {"cell": {"a": 7.015}, "sites": [["La", "4a", 0, 0, 0], ["Y", "4b", 0.5, 0.5, 0.5], ["Ni", "4c", 0.25, 0.25, 0.25], ["Cu", "4d", 0.75, 0.75, 0.75]], "relaxed_in": "r²SCAN", "before_relaxation": {"source": "a calculated one from the Alexandria database", "space_group": "F-43m", "cell": {"a": 7.053}, "sites": [["La", "4a", 0, 0, 0], ["Y", "4b", 0.5, 0.5, 0.5], ["Ni", "4c", 0.25, 0.25, 0.25], ["Cu", "4d", 0.75, 0.75, 0.75]]}}, "notes_on_the_results": {"notes": ["The formation energy is relative to double hcp La, hcp Y (ferromagnetic in r²SCAN, unlike the real metal; the moments lower that metal by about 40 meV per Y atom), ferromagnetic fcc Ni and fcc Cu.", "No lower state came from starting with parallel or opposed spins."]}, "run_times": {"relaxation_and_ground_state": ["The learned potential PET-OMat, first guess at the structure, which DFT may not use (4 atoms): 14 s on 4 vCPUs (AMD EPYC).", "r²SCAN single point, 14 runs: from 3 s (4 atoms, 432 k-points, light settings) to 20 s (8 atoms, 256 k-points, spin-polarised, light settings) on 4 vCPUs, summing to 2.2 min.", "r²SCAN relaxation, 2 runs (4 atoms, 4 steps): 9 s (432 k-points) and 16 s (14×14×14 k-mesh) on 4 vCPUs.", "r²SCAN single point with band energies (4 atoms, 8×8×8 k-mesh, bands at 96 k-points): 5 s on 4 vCPUs (AMD EPYC).", "Together these used 12 vCPU-minutes."]}}